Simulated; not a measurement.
{"formula": "Pd3S", "space_group": "I-4", "property": "electric field gradients and quadrupole couplings", "method": {"name": "r²SCAN", "program": "dft", "known_error": "In our tests on 74 crystals, 83 quadrupole couplings of various elements lay typically 10% from the measured ones, and within 25% four times in five, though small ones can be far off."}, "notes": ["The gradients are for atoms at rest. Vzz is the tensor's principal value of largest size. A coupling is the size of eQVzz/h, for the isotope's tabulated quadrupole moment Q (Stone, IAEA, INDC(NDS)-0833, 2021). A site's number counts its element's sites in the structure's order."], "caution": "Some of these results are doubtful; see the notes after them.", "values": {"sites": {"Pd1": {"Vzz_1e21_V_per_m2": null}, "Pd2": {"Vzz_1e21_V_per_m2": null}, "Pd3": {"Vzz_1e21_V_per_m2": null}, "S": {"Vzz_1e21_V_per_m2": -1.7, "asymmetry": 0.86, "Vzz_axis": "at 70° to its shortest bond (to Pd)", "isotope": "33S", "quadrupole_coupling_size_MHz": 2.85, "highest_NQR_line_MHz": 1.59}}}, "structure": {"cell": {"a": 10.05, "c": 4.742}, "sites": [["Pd", "8g", 0.0219, 0.1434, 0.2442], ["Pd", "8g", 0.0924, 0.6009, 0.4759], ["Pd", "8g", 0.185, 0.7042, 0.9742], ["S", "8g", 0.0095, 0.2258, 0.7396]], "relaxed_in": "r²SCAN", "starting_structure": "a calculated one from the Alexandria database"}, "ground_state": {"method": "r²SCAN", "program": "dft", "energy_above_hull_meV_per_atom": 103, "magnetic_order": "none"}, "notes_on_the_results": {"notes": ["In 10²¹ V/m², Vzz comes out as +3.37 (asymmetry 0.68) at Pd1, +9.4 (asymmetry 0.56) at Pd2 and +7.43 (asymmetry 0.90) at Pd3. That isn't given as a value, since it's what is left of large parts that cancel, on which our codes have disagreed.", "By Löwdin's projections, S's p orbital along the axis of Vzz holds 1.46 electrons, and the two across it 1.42 each on average. These counts move charge from anions to cations, so they compare only between sites with like neighbours, and to about 0.03 electron. In our tests an imbalance of under 0.2 electron followed the gradient poorly.", "Where the asymmetry is near 1, Vzz's sign and axis say little.", "The remaining notes are on the crystal's structure and ground state.", "The crystal lies 103 meV per atom above another structure of this formula, one from the Materials Project in space group Cmcm."]}, "run_times": {"this_property": ["r²SCAN single point with electric field gradients, 2 runs (16 atoms): 15 s (375 k-points) and 47 s (1,029 k-points) on 16 vCPUs.", "r²SCAN single point (16 atoms, 375 k-points): 17 s on 16 vCPUs (AMD EPYC).", "Together these used 21 vCPU-minutes."]}}